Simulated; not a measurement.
{"formula": "DyCrB4", "space_group": "Pbam", "property": "surface energy and work function", "of": {"face": "(2 1 1)", "termination": "DyCrB4, with DyCrB4 at 0.79 Å beneath it as cut"}, "method": {"name": "r²SCAN on a slab", "program": "our DFT code", "known_error": "In our r²SCAN tests on four faces of Fe and Ni, work functions were 0.25 to 1.0 eV too low, and Fe's mean surface energy matched measurement; other magnets' are untested."}, "notes": ["The slab was started in the crystal's magnetic order, and no other was tried at the face.", "The surface stress is rough: in our test on one face of a metal, it went from 0.8 to 1.9 N/m with the mesh and the thickness.", "The moments are sizes, for each element's outermost atoms, however deep those lie. Each is within a sphere whose radius is about 0.4 of its atom's shortest bond, so a change in that bond at the face changes the value by that alone.", "The cut breaks 26.3 Dy–B (2.62 to 2.74 Å), 18.8 Cr–B (2.27 to 2.31 Å), 9.4 Dy–Cr (3.06 to 3.08 Å), 7.5 B–B (1.72 to 1.83 Å), 7.5 Dy–Dy (3.45 to 3.73 Å) and 0.9 Cr–Cr (2.42 Å) bonds per nm², for the two new faces together.", "The slab is bare and stoichiometric. A learned potential (PET-OMat) chose its cut and starting positions, from which r²SCAN relaxed it. A reconstruction may have been missed, and no other thickness was tried.", "The remaining notes are on the crystal's structure and ground state.", "Dy is calculated as trivalent, with its 4f electrons held in the core, so their moment and levels are left out. Its PAW file is pslibrary's, regenerated with an added f projector that was set by agreement with VASP.", "r²SCAN can give a metal moments that are too large, or that the real one lacks, and can choose the wrong order."], "structure": {"cell": {"a": 5.935, "b": 11.476, "c": 3.453}, "sites": [["Dy", "4g", 0.1239, 0.1513, 0], ["Cr", "4g", 0.1262, 0.4173, 0], ["B", "4h", 0.0251, 0.6911, 0.5], ["B", "4h", 0.1132, 0.5465, 0.5], ["B", "4h", 0.1375, 0.9678, 0.5], ["B", "4h", 0.2178, 0.8154, 0.5]], "relaxed_in": "r²SCAN", "starting_structure": "a calculated one from the Materials Project", "slab": {"atoms": 120, "thickness_A": 11.0, "surface_cell": {"a": 9.11, "b": 11.98, "gamma": 77.4}}}, "values": {"surface_energy_J_per_m2": 2.61, "work_function_eV": 4.09, "tensile_surface_stress_averaged_over_directions_N_per_m": 1.4, "outer_atoms_move_out_from_slab_middle_A": {"Dy": 0.08, "B": {"least": -0.25, "greatest": -0.08}, "Cr": -0.07}, "moment_within_spheres_of_topmost_atoms_μB": {"Cr": 2.27}, "their_moment_within_spheres_in_the_crystal_μB": {"Cr": 1.64}}, "ground_state": {"method": "r²SCAN", "program": "our DFT code", "energy_above_hull_meV_per_atom": 0, "magnetic_order_without_4f_moments": "antiferromagnetic"}, "run_times": {"this_property": ["The learned potential PET-OMat, first guess at the structure, which DFT may not use (24 atoms): 8 s on 4 vCPUs (AMD EPYC).", "The learned potential PET-OMat, screening and relaxations of candidate slabs, 4 runs: from 46 s (at most 96 atoms, 1 face) to 4.9 min (at most 96 atoms, 12 faces) on 16 vCPUs (AMD EPYC), summing to 9.2 min.", "Our DFT code, r²SCAN relaxation in a fixed cell, 3 runs (spin-polarised, cell with vacuum): from 62 s (24 atoms, 77 k-points, 7 steps) to 12 min (120 atoms, 16 k-points, 6 steps) on 16 vCPUs (AMD EPYC), summing to 15 min.", "Our DFT code, r²SCAN single point, 6 runs (spin-polarised): from 70 s (24 atoms, 880 k-points) to 14 min (120 atoms, 30 k-points, cell with vacuum) on 16 vCPUs (AMD EPYC), summing to 24 min.", "Together these used 13 vCPU-hours.", "These runs were for 3 cuts of its faces together."]}}